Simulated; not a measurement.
{"formula": "V2RuRh", "space_group": "Amm2", "property": "magnetic moments under pressure", "method": {"name": "r²SCAN, from cells of slightly less and more volume with the shape and atoms relaxed, at 0 K", "program": "dft", "known_error": "In our tests of r²SCAN on three strongly magnetic metals, the net moment's fall with pressure was within 12% of the measured one in two of them, but three times too small in YFe₂, and in 29 crystals whose d ln m/d ln V was 1 or more, another meta-GGA found no magnetic order in half, and typically differed by a factor of two in the rest."}, "notes": ["The remaining notes are on the crystal's structure and ground state.", "r²SCAN can give a metal moments that are too large, or that the real one lacks, and can choose the wrong order."], "structure": {"cell": {"a": 4.078, "b": 6.711, "c": 7.872}, "sites": [["V", "2a", 0, 0, 0], ["V", "2a", 0, 0, 0.4404], ["V", "2b", 0.5, 0, 0.1951], ["V", "2b", 0.5, 0, 0.758], ["Ru", "4d", 0, 0.2228, 0.7236], ["Rh", "4e", 0.5, 0.2176, 0.4756]], "relaxed_in": "r²SCAN", "starting_structure": "a calculated one from the Open Quantum Materials Database"}, "values": {"log_moment_slope_with_log_volume": 7.09, "hydrostatic_bulk_modulus_GPa": 244}, "ground_state": {"method": "r²SCAN", "program": "dft", "energy_above_hull_meV_per_atom": 22, "magnetic_order": "ferrimagnetic"}, "notes_on_the_results": {"notes": ["With 2% less and more volume (steps of 0.02 in ln V), and the shape and atoms relaxed, in the same magnetic order, the pressure changes by +5.12 and −4.65 GPa, which is a bulk modulus of 244 GPa. Each 1% of volume changes a by 0.35%, b by 0.29% and c by 0.37%.", "The integral of the spin density's size, which is 0.29 μB per atom, changes by −14.12% when squeezed and by +14.23% when stretched, so d ln m/d ln V is 7.09. The net moment changes by −0.017 and +0.016 μB per formula unit."]}, "run_times": {"this_property": ["r²SCAN relaxation in a fixed cell, 8 runs (8 atoms, 768 k-points, spin-polarised): from 33 s (2 steps) to 90 s (4 steps) on 16 vCPUs (AMD EPYC), summing to 7.6 min."]}}